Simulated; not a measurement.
{"formula": "Li4Tl3Sn", "space_group": "I4/mmm", "property": "optical response and colour of a metal", "method": {"name": "r²SCAN", "program": "dft", "known_error": "In our tests on 21 metals, its reflectance near 633 nm missed the measured one by 4 percentage points in the median, but by 19 to 28 in copper, TiN and AuAl₂, and in an earlier test by 38 in VN."}, "notes": ["The spectrum is that of independent particles, without local fields or spin–orbit coupling. The free electrons' damping isn't calculated, but taken as 0.1 eV. The transitions between bands are smeared by 0.1 eV, and their lifetimes, which would smooth peaks and dips, are left out.", "A reflectance is a flat surface's at normal incidence, and the colour is that of its mirror reflection in daylight. They and ε are means over polarisations. The film is free-standing and has that mean ε, and the sunlight is AM1.5G. The sphere is far smaller than the wavelength, and a value for a range is a mean over photon energy.", "The lowest plasmon is taken as the first energy at which ε₁ rises through zero with an ε₂ under 2, or under 5 if that zero is sharp. The strongest peak of energy loss can lie far higher. Over 8 eV ε₁ often grazes zero, so the plasmon can be many eV wide, and another zero could have counted. Its energy hasn't been tested against measurement."], "values": {"unscreened_plasma_energy_of_free_electrons_eV": 6.87, "least_unscreened_plasma_energy_over_polarisations_eV": 6.06, "polarisation_of_plasmon_and_onset": "along c", "lowest_plasmon_eV": 10.77, "interband_onset_eV": null, "reflectance_percent": {"450 nm": 89, "550 nm": 91, "633 nm": 91, "650 nm": 91}, "permittivity_at_633_nm": {"ε1": -26, "ε2": 6.6}, "interband_ε2": {"0.5 eV": 163, "0.75 eV": 147, "1 eV": 38, "1.25 eV": 22, "1.5 eV": 14, "2 eV": 5.6, "3 eV": 1.8, "5 eV": 4.9}, "plasmonic_quality_−ε1/ε2_at_633_nm": 3.9, "colour_CIELAB": {"L*": 96, "a*": 0, "b*": 1, "C*": 1}, "sunlight_absorbed_by_an_opaque_piece_percent": 10, "daylight_through_a_10_nm_film_percent": 34, "width_of_hyperbolic_range_eV": 0.0, "absorption_of_a_small_sphere_in_water_um2_per_um3": {"400 to 700 nm": 9.5, "700 to 1350 nm": 1.0}, "mean_interband_ε2_from_800_to_2500_nm": 76}, "structure": {"cell": {"a": 4.994, "c": 13.261}, "sites": [["Li", "8g", 0, 0.5, 0.1236], ["Tl", "2a", 0, 0, 0], ["Tl", "4e", 0, 0, 0.2535], ["Sn", "2b", 0, 0, 0.5]], "relaxed_in": "r²SCAN", "starting_structure": "a calculated one from the Alexandria database"}, "ground_state": {"method": "r²SCAN", "program": "dft", "energy_above_hull_meV_per_atom": 15, "magnetic_order": "none"}, "notes_on_the_results": {"notes": ["The free electrons' plasma energy is 6.87 eV (6.1 across c and 8.3 along c). The plasmon is given for light polarised along c, where the crystal conducts best. With the transitions between bands, the lowest plasmon lies at 10.77 eV, where that polarisation's ε₁ rises through zero and ε₂, with the free electrons' part, is 0.36.", "Up to 8 eV, the mean ε₂ of the transitions between bands has local peaks of 212 at 0.6 eV and 5.3 at 4.6 eV. For light polarised along c, the ε₂ of the transitions between bands is already over 1 at 0.3 eV, the lowest energy that is looked at, so no onset is given. A clear window, in which it stays under 1 just above the plasmon, is looked for only where the plasmon lies under 5 eV.", "Between 0.5 and 5 eV, a small sphere of it in water absorbs with its most prominent peak at 3.63 eV, where its cross-section for each volume is 145 μm² per μm³ and ε is −4.1 + 2.6i for the polarisation that absorbs most. The sphere's plasmon needs ε₁ near −3.5 and a small ε₂.", "The remaining notes are on the crystal's structure and ground state.", "Spin–orbit coupling takes the ground state's density of states at the Fermi level from 0.26 to 0.20 per eV per atom."]}, "run_times": {"this_property": ["r²SCAN single point with independent-particle optics (8 atoms, 392 k-points, 196-point k-mesh for the optics, 82 bands, k·p interpolation between the k-points): 1.8 min on 4 vCPUs (Intel Xeon)."]}}